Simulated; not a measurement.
{"formula": "Zr10MnSb5", "space_group": "I422", "property": "relaxed structure and formation energy", "method": {"name": "r²SCAN", "program": "dft", "known_error": "On magnetic metals in our tests, it missed measured formation enthalpies by 0.08 eV per atom and volumes by 2% on average. Its competing phases and elements may have used any of our builds. Put on one zero, their energies agreed within 0.13 meV per atom in nine of ten, but about one magnetic run in fifty ended in another state."}, "notes": ["A learned potential took the relaxation's first steps, and DFT finished it. No distortion of lower symmetry was looked for, except any that an order of spins or orbitals brings, so the crystal may be unstable against one.", "The values with spin–orbit coupling rest on a further run, with no atom moved and the spins started along c. All the others leave it out.", "The hull is built from a list of measured and predicted phases of these elements, in the same method. Most of those were relaxed by a learned potential and then loosely by DFT, which in a few left the potential's cell as it was.", "In our tests the cohesive energies of 22 transition metals missed by 0.4 eV per atom on average, and a compound carries its elements' errors in proportion.", "The states at the Fermi level are averaged over about 0.1 eV.", "A label such as Zr1 counts that element's sites, in the structure's order.", "The formation energy is relative to ω-Zr (lower in r²SCAN than its usual form), antiferromagnetic δ-Mn (lower in r²SCAN than its usual form) and rhombohedral Sb.", "Our list of phases has no other structure of this formula, so none was compared.", "r²SCAN can give a metal moments that are too large, or that the real one lacks, and can choose the wrong order."], "structure": {"cell": {"a": 11.192, "c": 5.578}, "sites": [["Zr", "4c", 0, 0.5, 0], ["Zr", "16k", 0.0773, 0.2176, 0.7571], ["Mn", "2a", 0, 0, 0], ["Sb", "2b", 0, 0, 0.5], ["Sb", "8j", 0.3369, 0.8369, 0.25]], "relaxed_in": "r²SCAN", "before_relaxation": {"source": "a calculated one, made by putting other elements into a structure from the Materials Project or the Crystallography Open Database and relaxing it with the learned potential PET-OMat", "space_group": "I422", "cell": {"a": 11.186, "c": 5.568}, "sites": [["Zr", "4c", 0, 0.5, 0], ["Zr", "16k", 0.0757, 0.2156, 0.7611], ["Mn", "2a", 0, 0, 0], ["Sb", "2b", 0, 0, 0.5], ["Sb", "8j", 0.3367, 0.8367, 0.25]]}}, "values": {"formation_energy_eV_per_atom": -0.714, "energy_above_hull_meV_per_atom": 0, "cohesive_energy_eV_per_atom": 5.27, "band_gap_eV": 0.0, "states_at_fermi_level_per_eV_per_atom": 0.68, "unenhanced_sommerfeld_coefficient_mJ_per_K2_per_mol_of_atoms": 1.61, "density_g_per_cm3": 7.49, "volume_Å3_per_atom": 21.83, "magnetic_order": "antiferromagnetic", "kind_of_order_is_decided_in_this_method": true, "net_moment_μB_per_formula_unit": 0.0, "formation_energy_with_spin_orbit_eV_per_atom": -0.713, "band_gap_with_spin_orbit_eV": 0.0, "states_at_fermi_level_with_spin_orbit_per_eV_per_atom": 0.68, "dimensions_of_bonding": 3, "is_polar": false, "nearest_neighbours_Å": {"Mn–Sb": 2.79, "Zr–Zr": 2.79, "Zr–Mn": 2.92, "Zr–Sb": 2.93}, "neighbours": {"Zr1": "10 Zr (2 at 2.79, 4 at 3.55 and 4 at 3.58 Å) and 4 Sb at 2.93 Å", "Zr2": "1 Mn at 2.92 Å, 5 Sb at 2.96 to 3.27 Å and 9 Zr at 3.21 to 3.65 Å", "Mn": "2 Sb at 2.79 Å and 8 Zr at 2.92 Å", "Sb1": "2 Mn at 2.79 Å and 8 Zr at 2.96 Å", "Sb2": "10 Zr at 2.93 to 3.27 Å"}, "shortest_distances_of_other_pairs_Å": {"Sb–Sb": 3.92}, "lowest_mixture_of_other_formulas": [{"formula": "Zr2Sb", "space_group": "I4/mmm", "share_of_atoms": 0.773, "formation_energy_eV_per_atom": -0.745, "structure_is_from": "the Materials Project"}, {"formula": "Zr10Sb7", "space_group": "P-31m", "share_of_atoms": 0.133, "formation_energy_eV_per_atom": -0.831, "structure_is_from": "our own calculations"}, {"formula": "ZrMn2", "space_group": "P6_3/mmc", "share_of_atoms": 0.094, "formation_energy_eV_per_atom": -0.171, "structure_is_from": "the Materials Project"}], "energy_above_that_mixture_meV_per_atom": -11}, "notes_on_the_results": {"notes": ["The relaxed crystal is itself among the listed phases, one built by analogy with a form of Hf₁₀MnSb₅."]}, "run_times": {"relaxation_and_ground_state": ["The learned potential PET-OMat, first guess at the structure, which DFT may not use (16 atoms): 8 s on 4 vCPUs (AMD EPYC).", "r²SCAN single point (16 atoms, 24 k-points, spin-polarised): 22 s on 4 vCPUs (AMD EPYC).", "r²SCAN single point, 7 runs (spin-polarised): from 22 s (16 atoms, 192 k-points, light settings) to 71 s (32 atoms, 160 k-points) on 16 vCPUs (AMD EPYC), summing to 5.2 min.", "r²SCAN relaxation, 2 runs (spin-polarised): 40 s (16 atoms, 160 k-points, 5 steps) and 40 s (32 atoms, 72 k-points, 4 steps) on 16 vCPUs (AMD EPYC).", "r²SCAN single point with band energies (32 atoms, 160 k-points, bands at 60 k-points, spin-polarised): 3.5 min on 16 vCPUs (AMD EPYC).", "r²SCAN single point with density of states (32 atoms, 32 k-points, 256-point k-mesh for the density of states, spin-polarised): 63 s on 16 vCPUs (AMD EPYC).", "r²SCAN+SOC single point with density of states (32 atoms, 32 k-points, 256-point k-mesh for the density of states): 3.5 min on 16 vCPUs (AMD EPYC).", "Together these used 3.9 vCPU-hours."]}}